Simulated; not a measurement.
{"formula": "MgTi4Ru5", "space_group": "P4/mmm", "property": "Mössbauer parameters", "of": {"nucleus": "99Ru"}, "method": {"name": "r²SCAN", "program": "dft", "known_error": "In our tests its isomer shifts missed 11 measured ones by 0.06 mm/s on average, of a range of 1.9."}, "notes": ["The parameters are for atoms at rest. Velocities are for the γ ray of 89.4 keV. The coupling is eQVzz, for the excited level's tabulated quadrupole moment Q of +231 mb (Stone, IAEA, INDC(NDS)-0833, 2021). A site's number counts its element's sites in the structure's order.", "The isomer shift is against Ru metal, from the density at the nucleus by a straight line that is fitted to the measured shifts of 11 sites. Four of those are complex ions, which we calculated in salts of our own choice. We haven't compared this nucleus's calculated couplings with measured ones."], "caution": "Some of these results are doubtful; see the notes after them.", "structure": {"cell": {"a": 3.069, "c": 15.442}, "sites": [["Mg", "1a", 0, 0, 0], ["Ti", "2g", 0, 0, 0.1983], ["Ti", "2g", 0, 0, 0.3995], ["Ru", "1d", 0.5, 0.5, 0.5], ["Ru", "2h", 0.5, 0.5, 0.1102], ["Ru", "2h", 0.5, 0.5, 0.3042]], "relaxed_in": "r²SCAN", "starting_structure": "a calculated one from the Alexandria database"}, "values": {"sites": {"Ru1": {"isomer_shift_mm_per_s": 0.02, "quadrupole_coupling_mm_per_s": -0.01}, "Ru2": {"isomer_shift_mm_per_s": -0.14, "quadrupole_coupling_mm_per_s": 0.06, "Vzz_1e21_V_per_m2": 0.79, "asymmetry": 0, "Vzz_axis": "along c"}, "Ru3": {"isomer_shift_mm_per_s": 0.01, "quadrupole_coupling_mm_per_s": 0.01}}, "mean_isomer_shift_mm_per_s": -0.05}, "ground_state": {"method": "r²SCAN", "program": "dft", "energy_above_hull_meV_per_atom": 12, "magnetic_order": "none"}, "notes_on_the_results": {"notes": ["At Ru1, a coarser mesh of k-points changes the quadrupole coupling by 0.01 mm/s.", "So its gradient, in 10²¹ V/m², isn't given as a value: Vzz = −0.164 along c and η = 0.", "At Ru3, a coarser mesh of k-points changes the quadrupole coupling by 0.01 mm/s.", "So its gradient, in 10²¹ V/m², isn't given as a value: Vzz = +0.157 along c and η = 0.", "By Löwdin's projections, Ru1's d orbitals hold 7.44 electrons, and dxy + dx²−y² − (dxz + dyz)/2 − dz² is 0.00, with z along the axis of Vzz; Ru2's d orbitals hold 7.68 electrons, and dxy + dx²−y² − (dxz + dyz)/2 − dz² is −0.03, with z along the axis of Vzz; Ru3's d orbitals hold 7.44 electrons, and dxy + dx²−y² − (dxz + dyz)/2 − dz² is +0.01, with z along the axis of Vzz. These counts move charge from anions to cations, so they compare only between sites with like neighbours, and to about 0.03 electron. A positive imbalance makes Vzz more positive, but uneven p orbitals, which aren't counted, often outweigh it."]}, "run_times": {"this_property": ["r²SCAN single point with electric field gradients (10 atoms, 2,888 k-points): 22 s on 16 vCPUs (AMD EPYC).", "r²SCAN single point with electric field gradients (10 atoms, 1,350 k-points): 31 s on 4 vCPUs (AMD EPYC).", "r²SCAN single point (10 atoms, 576 k-points): 24 s on 4 vCPUs (AMD EPYC).", "Together these used 9.5 vCPU-minutes."]}}